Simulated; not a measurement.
{"formula": "SiOF2", "space_group": "Pnna", "property": "lattice thermal conductivity", "of": {"temperature_K": 300}, "method": {"name": "harmonic phonons by finite displacements in r²SCAN+rVV10", "program": "Our DFT code for the forces and phonopy 4.13 for the interpolation, with our own scripts for the force constants and sums", "known_error": "In our tests of r²SCAN, 11 of 136 crystals with a measured structure had an imaginary mode, and in 7 crystals whose lowest mode was at 20i to 73i cm⁻¹, VASP's lay within 9 cm⁻¹ of it."}, "notes": ["Wavevectors q are in the reciprocal axes of the conventional cell.", "The remaining notes are on the crystal's structure and ground state.", "The gap of a halide in r²SCAN+rVV10 is typically 25 to 35% too narrow, by our tests."], "values": {"conductivity_W_per_m_K": null}, "structure": {"cell": {"a": 4.6, "b": 4.613, "c": 12.118}, "sites": [["Si", "4c", 0.25, 0, 0.1745], ["O", "4d", 0.1063, 0.25, 0.25], ["F", "8e", 0.0107, 0.6431, 0.3994]], "relaxed_in": "r²SCAN+rVV10", "starting_structure": "a calculated one from the Alexandria database"}, "ground_state": {"method": "r²SCAN+rVV10", "program": "our DFT code", "energy_above_hull_meV_per_atom": 63, "magnetic_order": "none"}, "notes_on_the_results": {"notes": ["No conductivity was calculated, since the Boltzmann equation needs every phonon to be real.", "There are imaginary modes at 5 of the 8 wavevectors that were calculated. The lowest calculated mode is 24i cm⁻¹ at q = (1/2, 0, 0). It has 53% of its kinetic energy on F, 31% on Si and 16% on O. F moves furthest. So the crystal would probably distort at 0 K, unless zero-point motion prevents it. Heat can make such a structure stable, which harmonic phonons can't show.", "The remaining notes are on the crystal's structure and ground state.", "The crystal lies 63 meV per atom above another structure of this formula, one from our own calculations in space group P2_12_12_1."]}, "run_times": {"this_property": ["Our DFT code, r²SCAN+rVV10 single point (16 atoms, 64 k-points): 18 s on 4 vCPUs (AMD EPYC).", "Our DFT code, r²SCAN+rVV10 single point, 58 runs: from 6 s (16 atoms, 64 k-points) to 20 s (32 atoms, 32 k-points) on 16 vCPUs, summing to 12 min.", "Our DFT code, r²SCAN DFPT permittivity and Born charges with their ground state (16 atoms, 32 k-points, further k-points of its own for the field's response): 17 s on 16 vCPUs (AMD EPYC).", "phonopy, phonon spectrum and thermal properties from given force constants (16 atoms): 5 s on 4 vCPUs (Intel Xeon).", "phonopy, phonon density of states from given force constants (16 atoms): 2 s on 4 vCPUs (Intel Xeon).", "Together these used 3.2 vCPU-hours."]}}